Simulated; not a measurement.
{"formula": "Ba2Fe11Ge2O22", "space_group": "P-3m1", "property": "Bader charges", "method": {"name": "r²SCAN+U (U = 2.5 eV on Fe), with Bader's analysis of the density", "program": "our DFT code", "known_error": "In our tests on over 100 crystals, our DFT code's and VASP's mean charges of an element differed by 0.01 e in the median, and by about 0.3 e at most, in perchlorates, where our DFT code's match a calculation with all the electrons."}, "notes": ["Sites are numbered by element in the order of the structure's list, and are given only where an element's atoms differ by 0.05 e or more.", "A Bader charge is not an oxidation state: in a salt it's usually smaller, and in an alloy it also counts how the atoms share the space.", "Our own script averages the atoms' charges, and gives any maximum of the density on a bond between two like atoms of a non-metal or metalloid to those atoms.", "Electrons between the atoms, as in an electride, count as an atom's unless the density has a maximum there.", "The remaining notes are on the crystal's structure and ground state.", "r²SCAN+U can choose the wrong magnetic order, or give one to a crystal that really has none."], "caution": "The crystal's structure or ground state is in some doubt; see the notes after the results.", "values": {"mean_charges_e": {"Ba": 1.64, "Fe": 1.87, "Ge": 2.39, "O": -1.3}, "charges_of_unlike_sites_e": {"Fe1": 1.93, "Fe2": 1.96, "Fe3": 1.83, "Fe4": 1.84, "O1": -1.34, "O2": -1.3, "O3": -1.29, "O4": -1.33, "O5": -1.26}, "mean_basin_volumes_Å3": {"Ba": 22.8, "Fe": 7.9, "Ge": 7.9, "O": 12.6}}, "structure": {"cell": {"a": 5.861, "c": 14.297}, "sites": [["Ba", "2d", "1/3", "2/3", 0.4244], ["Fe", "1a", 0, 0, 0], ["Fe", "2d", "1/3", "2/3", 0.6849], ["Fe", "2d", "1/3", "2/3", 0.9536], ["Fe", "6i", 0.1732, 0.8268, 0.1754], ["Ge", "2c", 0, 0, 0.3752], ["O", "2c", 0, 0, 0.2482], ["O", "2d", "1/3", "2/3", 0.0867], ["O", "6i", 0.1562, 0.8438, 0.914], ["O", "6i", 0.1672, 0.8328, 0.5926], ["O", "6i", 0.4993, 0.5007, 0.2464]], "relaxed_in": "r²SCAN+U (U = 2.5 eV on Fe)", "starting_structure": "a calculated one from the Open Quantum Materials Database"}, "ground_state": {"method": "r²SCAN+U", "program": "our DFT code", "energy_above_hull_meV_per_atom": 4, "magnetic_order": "ferrimagnetic", "kind_of_order_is_decided_in_this_method": false}, "notes_on_the_results": {"notes": ["The remaining notes are on the crystal's structure and ground state.", "The magnetic order is undecided, since the lowest states are too close to rank with confidence.", "The ground state's Fermi level lies about 0.3 eV above a gap of about 1.2 eV, with 1 electron between them for every 37 atoms.", "The crystal comes out as a metal with its U, which suits insulators: a U favours moments, and an order of charges or orbitals that would open a gap can be missed."]}, "run_times": {"this_property": ["Our DFT code, r²SCAN+U single point with Bader charges (37 atoms, 288 k-points, spin-polarised): 5.2 min on 16 vCPUs (Intel Xeon)."]}}